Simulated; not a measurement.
{"film": "amorphous Ga₂O₃", "defect": "one H in an oxygen vacancy", "method": "Plane-wave PAW DFT in VASP 6.6.1, with the potentials In_d, Ga_d_GW, Zn, O and H, at 450 eV, in a periodic amorphous cell of about 72 metal atoms, made self-consistent at the one k-point (¼, ¼, ¼). Each run begins with a rough one in PBEsol, which in a charged cell gives a BRMIX warning, as it starts from neutral atoms. Every run is a single point at a structure that r²SCAN relaxed in our DFT code, in a cell that a learned potential had quenched. A defect's structure is a minimum from a search about one site. It needn't be the lowest there, nor its charge the stable one. The cell has one defect for about 100 O, and a uniform background cancels any charge. Its O are matched to the perfect film's by the least movement, which also names any vacant site, and a distance from the defect is from the nearest of that site and its H. r²SCAN and LAK are meta-GGAs, and HSE06 is a screened hybrid. A shift is a core electron's binding energy, as XPS sees it, less its element's mean in the perfect cell. An initial-state shift has no hole, and is that of the depth of r²SCAN's 1s level, for the metals too. A shift with the hole comes from the cost in total energy of taking an electron from one atom's O 1s, In 3d, Ga 2p or Zn 2p shell and out of the cell, while the valence electrons relax, without spin, and the atoms and the other core electrons are held. That cost less the 1s level's depth is set against its mean over eight O, or two atoms of that metal, drawn at random from the perfect cell, and the difference is added to the initial-state shift. A defect's cell is aligned with the perfect one on the levels of the half of the atoms that lie furthest from the defect. The atoms described are any hydroxyl's O, the nearest metal to any H on metal and, where electrons are trapped, the nearby metal or pair of metals whose spheres gain most s electrons in r²SCAN. Beside an H, those must also match the metals that hold the electrons in our DFT code. If that leaves no O or no metal, the most changed one is added, which is that within 4 Å whose 1s level the defect moves most, up or down. In, Ga and Zn count as bonded to O within 2.65, 2.35 and 2.5 Å, and to H within 2.45, 2.2 and 2.25, and H to O within 1.3.", "film's_making": "The film is modelled by 8 cubic, periodic and stoichiometric cells of 180 atoms, with no surface and no hydrogen of their own. A learned potential cooled each from a melt, at 10 K/ps from 1,900 to 700 K, at no pressure. r²SCAN relaxed the cells to zero pressure, though a cube keeps a shear stress of about 1 GPa, and aged them: it put a vacancy (neutral, and +2) or a proton at each O, or a hydride beside each metal atom, relaxed, undid that and relaxed again, and kept any form that was over 0.04 eV lower with no O–O or metal–metal bond. A wider search can still find lower ones. A sputtered or ALD film isn't made so, and its structure may differ.", "known_errors": "An initial-state shift can have the wrong sign beside a defect: in our first 450 or so defects, r²SCAN's hole added 0.4 to 1.0 eV at a hydroxyl, and took 0.3 to 1.0 eV from a metal with trapped electrons, 0.2 ± 0.1 from a hydride's metal and 0.1 ± 0.2 from an O beside a vacancy. Beside a charged defect that was alone, with no free carriers, the shifts would be roughly 0.2 eV higher for each positive charge and lower for each negative one, which can be 100% of them, and that isn't added. The few drawn atoms leave the zero of the shifts with a hole unsure by about 0.04 eV, or 8% of a shift of 0.5 eV. In five defects' cells, a cutoff of 600 eV or four k-points moved r²SCAN's shifts by at most 0.01 eV, or 2% of their mean size. Between gases, such shifts were within about 5% of those of PySCF with all electrons, though each metal had only two or three gases. No larger cell was tried, and no second code has repeated a film.", "lab_check": "Against hydroxyls' measured O 1s shifts in eight crystalline hydroxides and oxyhydroxides, r²SCAN's were 14% (0.16 eV) off on average, mostly too small, which passes our bar of 25%. LAK's and HSE06's were 12% off. In amorphous InGaZnO₄, ZnGa₂O₄ and ZnAl₂O₄, seven separations of O 1s from a metal's line, less the same in that metal's own oxide, were 92% (0.23 eV) off in r²SCAN, which misses that bar, though the sources themselves scatter by 0.1 to 0.3 eV. The shifts of metal–metal bonds in GaSe and InSe had the right sign and were 33% too small, but are too few for a test. No shift at a vacancy or a hydride was checked.", "series": "XPS shifts: single H atoms in oxygen vacancies in amorphous Ga₂O₃", "cell": {"name": "cell 8, site 129", "atoms_with_no_defect": "Ga72 O108", "side_Å": 12.96, "film's_density_g/cm³": 5.26}, "charge": "−1", "hydrogen_is": "H on metal", "metals_about_the_vacant_site_in_the_perfect_film": "Ga3", "atoms_within_4_Å_of_the_defect_or_described_below,_by_their_numbers_in_this_cell,_xyz_in_Å": "the vacant site: 0.01 -0.76 0.27; H 179: 0.00 0.00 0.00; Ga 38: 1.16 0.81 -0.61; Ga 16: 0.00 -2.14 -0.68; Ga 32: 0.00 -1.83 1.80; O 151: -1.49 1.84 0.61; O 104: -0.69 -0.14 2.54; O 140: 1.25 -1.48 -1.97; O 99: -1.75 -1.82 -1.49; O 73: 0.62 1.18 -2.37; O 112: 1.37 2.35 0.52; O 128: 2.83 0.10 -0.58; Ga 69: -2.19 0.69 1.92; Ga 0: -0.16 2.78 1.46; O 160: -3.13 -0.37 0.79; O 134: 1.27 -1.51 3.18; Ga 43: -3.03 -0.60 -1.07; O 126: -1.29 -3.13 2.41; Ga 3: 0.84 0.37 3.59; O 101: -0.28 -3.92 -1.49; O 171: -3.04 1.08 -1.80; Ga 13: -2.66 2.50 -0.65; O 103: 3.15 -2.72 -0.19; Ga 51: 3.15 -1.52 -1.64; Ga 46: 1.20 -0.42 -3.55; Ga 48: -0.62 2.44 -2.90; O 79: 1.34 -3.83 2.22; O 137: 2.56 0.86 2.90; O 152: 0.35 2.31 3.21", "about_this_form": ["Its H is bonded as at charge +1, and metals nearby trap the two further electrons. Except in Ga-rich films with no In, such forms nearly always lie over their site's form at +1 in HSE06, even with the Fermi level at the conduction edge.", "The film doesn't go back once this defect is undone, so its changes include a lasting rearrangement."], "atoms": [{"line": "O 1s of atom 79", "is": "the most changed O within 4 Å", "neighbours_(and_how_many_O_each_metal_has)": "Ga at 1.82 Å (4 O), Ga at 1.86 Å (4 O), Ga at 2.13 Å (5 O)", "from_the_defect_Å": 3.87, "in_the_perfect_film": "Ga at 1.82 Å (4 O), Ga at 1.93 Å (5 O), Ga at 1.95 Å (5 O)", "moved_from_there_Å": 1.78, "initial-state_shift_in_r²SCAN_eV": 0.09, "of_which_the_change_from_the_perfect_film_eV": 0.36, "shift_with_the_hole_eV": {"r²SCAN": -0.02, "LAK": -0.05, "HSE06": -0.01}}, {"line": "Ga 2p of atom 38", "is": "the nearest metal to an H on metal", "neighbours": "O at 1.82, 1.88 and 1.92 Å; H at 1.54 Å; nearest metal Ga at 3.15 Å", "from_the_defect_Å": 1.54, "in_the_perfect_film": "O at 1.82, 1.85, 1.87 and 1.89 Å; nearest metal Ga at 3.05 Å", "moved_from_there_Å": 0.33, "initial-state_shift_in_r²SCAN_eV": -0.18, "of_which_the_change_from_the_perfect_film_eV": -0.17, "shift_with_the_hole_eV": {"r²SCAN": -0.38, "LAK": -0.38, "HSE06": -0.4}}, {"line": "Ga 2p of atom 16", "is": "a metal with a share of the trapped electrons", "neighbours": "O at 1.91, 1.95 and 1.97 Å; nearest metal Ga at 2.50 Å", "from_the_defect_Å": 1.67, "in_the_perfect_film": "O at 1.87, 1.93, 1.93, 1.95 and 1.97 Å; nearest metal Ga at 2.86 Å", "moved_from_there_Å": 0.3, "s_electrons_gained_in_r²SCAN": 0.14, "initial-state_shift_in_r²SCAN_eV": 0.32, "of_which_the_change_from_the_perfect_film_eV": 0.43, "shift_with_the_hole_eV": {"r²SCAN": -0.12, "LAK": -0.13, "HSE06": -0.13}}, {"line": "Ga 2p of atom 32", "is": "a metal with a share of the trapped electrons", "neighbours": "O at 1.90, 1.93 and 1.97 Å; nearest metal Ga at 2.50 Å", "from_the_defect_Å": 1.87, "in_the_perfect_film": "O at 1.85, 1.89, 1.92, 1.95 and 2.00 Å; nearest metal Ga at 2.86 Å", "moved_from_there_Å": 0.14, "s_electrons_gained_in_r²SCAN": 0.12, "initial-state_shift_in_r²SCAN_eV": 0.19, "of_which_the_change_from_the_perfect_film_eV": 0.39, "shift_with_the_hole_eV": {"r²SCAN": -0.24, "LAK": -0.26, "HSE06": -0.27}}], "other_atoms_within_4_Å": {"columns": "the atom (and its neighbours), its distance from the defect in Å, its initial-state shift in r²SCAN, and the change in that from the perfect film, in eV", "rows": ["O 151 (Ga3) 2.45 0.34 -0.11", "O 104 (Ga3) 2.45 0.18 0.04", "O 140 (Ga3) 2.66 -0.12 0.12", "O 99 (Ga3) 2.70 0.47 0.22", "O 73 (Ga3) 2.72 0.22 -0.17", "O 112 (Ga3) 2.76 0.50 -0.15", "O 128 (Ga3) 2.90 -0.60 0.01", "Ga 69 (4 O) 3.00 0.20 -0.01", "Ga 0 (4 O) 3.15 0.04 -0.16", "O 160 (Ga3) 3.20 0.16 0.02", "O 134 (Ga3) 3.26 -0.34 -0.18", "Ga 43 (4 O) 3.27 0.34 0.04", "O 126 (Ga3) 3.44 0.24 0.01", "Ga 3 (5 O) 3.61 -0.10 -0.26", "O 101 (Ga3) 3.62 0.44 0.27", "O 171 (Ga3) 3.70 0.53 0.20", "Ga 13 (4 O) 3.71 0.35 0.13", "O 103 (Ga3) 3.73 -0.09 0.22", "Ga 51 (6 O) 3.75 -0.15 0.20", "Ga 46 (5 O) 3.77 0.42 0.04", "Ga 48 (4 O) 3.84 0.29 0.03", "O 137 (Ga3) 3.97 0.04 -0.14", "O 152 (Ga3) 3.97 0.36 -0.14"]}, "initial-state_shifts_in_r²SCAN_of_the_cell's_107_O": {"mean_change_from_the_perfect_film_of_the_16_within_4_Å_eV": 0.03, "greatest_eV": {"here": 0.76, "at_the_same_sites_in_the_perfect_film": 0.71}, "number_over_+0.8_eV": {"here": 0, "at_the_same_sites_in_the_perfect_film": 0}}, "rough_addition_to_the_shifts_beside_the_defect_if_it_were_alone,_with_no_background_or_free_carriers,_as_a_point_charge_in_the_film's_calculated_static_permittivity_eV": -0.23, "mean_seconds_for_one_hole_on_16_vCPUs,_with_the_last_two_starting_from_r²SCAN's_orbitals": {"the start in PBEsol": 246, "r²SCAN": 343, "LAK": 332, "HSE06": 2694}, "run_times": ["r²SCAN ground state, with core levels and field gradients, in VASP, 2 runs (180 atoms): 736 to 788 s each on 16 vCPUs (AMD EPYC).", "single points with a core hole in r²SCAN, then LAK, then HSE06, in VASP, 4 runs (180 atoms): 3,365 to 3,844 s each on 16 vCPUs (AMD EPYC, Intel Xeon).", "LAK ground state, with core levels and field gradients, in VASP (180 atoms): 796 s on 16 vCPUs (AMD EPYC).", "HSE06 ground state, with core levels and field gradients, in VASP (180 atoms): 2,558 s on 16 vCPUs (AMD EPYC)."]}